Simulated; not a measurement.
{"formula": "VZn2Al", "space_group": "P4/mmm", "property": "relaxed structure and formation energy", "method": {"name": "r²SCAN", "program": "dft", "known_error": "On magnetic metals in our tests, it missed measured formation enthalpies by 0.08 eV per atom and volumes by 2% on average. Its competing phases and elements may have used any of our builds. Put on one zero, their energies agreed within 0.13 meV per atom in nine of ten, but about one magnetic run in fifty ended in another state."}, "notes": ["A learned potential took the relaxation's first steps, and DFT finished it. No distortion of lower symmetry was looked for, except any that an order of spins or orbitals brings, so the crystal may be unstable against one.", "The hull is built from a list of measured and predicted phases of these elements, in the same method. Most of those were relaxed by a learned potential and then loosely by DFT, which in a few left the potential's cell as it was.", "In our tests the cohesive energies of 22 transition metals missed by 0.4 eV per atom on average, and a compound carries its elements' errors in proportion.", "The states at the Fermi level are averaged over about 0.1 eV.", "The formation energy is relative to bcc V, hcp Zn and fcc Al.", "Our list of phases has no other structure of this formula, so none was compared."], "caution": "Some of these results are doubtful; see the notes after them.", "structure": {"cell": {"a": 3.781, "c": 3.885}, "sites": [["V", "1a", 0, 0, 0], ["Zn", "2e", 0, 0.5, 0.5], ["Al", "1c", 0.5, 0.5, 0]], "relaxed_in": "r²SCAN", "before_relaxation": {"source": "a calculated one from the Alexandria database", "space_group": "P4/mmm", "cell": {"a": 3.803, "c": 3.905}, "sites": [["V", "1a", 0, 0, 0], ["Zn", "2e", 0, 0.5, 0.5], ["Al", "1c", 0.5, 0.5, 0]]}}, "values": {"formation_energy_eV_per_atom": -0.199, "energy_above_hull_meV_per_atom": 0, "cohesive_energy_eV_per_atom": 3.0, "band_gap_eV": 0.0, "states_at_fermi_level_per_eV_per_atom": 0.26, "unenhanced_sommerfeld_coefficient_mJ_per_K2_per_mol_of_atoms": 0.61, "density_g_per_cm3": 6.24, "volume_Å3_per_atom": 13.89, "magnetic_order": "antiferromagnetic", "kind_of_order_is_decided_in_this_method": true, "net_moment_μB_per_formula_unit": 0.0, "dimensions_of_bonding": 3, "is_polar": false, "nearest_neighbours_Å": {"V–Al": 2.67, "Zn–Zn": 2.67}, "neighbours": {"V": "4 Al at 2.67 Å and 8 Zn at 2.71 Å [cuboctahedron]", "Zn": "4 Zn at 2.67 Å, 4 V at 2.71 Å and 4 Al at 2.71 Å [cuboctahedron]", "Al": "4 V at 2.67 Å and 8 Zn at 2.71 Å [cuboctahedron]"}, "shortest_distances_of_other_pairs_Å": {"V–V": 3.78, "Al–Al": 3.78}, "lowest_mixture_of_other_formulas": [{"formula": "VZn3", "space_group": "Pm-3m", "share_of_atoms": 0.667, "formation_energy_eV_per_atom": -0.106, "structure_is_from": "the Materials Project"}, {"formula": "VAl3", "space_group": "I4/mmm", "share_of_atoms": 0.333, "formation_energy_eV_per_atom": -0.336, "structure_is_from": "the Materials Project"}], "energy_above_that_mixture_meV_per_atom": -16}, "notes_on_the_results": {"notes": ["The relaxed crystal is itself among the listed phases, one from Alexandria.", "Only some starts reach its moments, and DFT often gives such a metal moments that the real one lacks, so this one's may not be real.", "In its magnetic order, a distortion strains the crystal by up to 0.5%, which is averaged out in the structure that is given.", "Its electrons could fill whole bands, but these overlap the next by at least 0.99 eV."]}, "run_times": {"relaxation_and_ground_state": ["The learned potential PET-OMat, first guess at the structure, which DFT may not use (4 atoms): 8 s on 4 vCPUs (AMD EPYC).", "r²SCAN single point, 14 runs: from 3 s (4 atoms, 150 k-points, spin-polarised) to 12 s (8 atoms, 294 k-points, spin-polarised, light settings) on 4 vCPUs (AMD EPYC), summing to 94 s.", "r²SCAN single point (8 atoms, 2,000 k-points, spin-polarised): 17 s on 16 vCPUs (AMD EPYC).", "r²SCAN relaxation, 4 runs (4 atoms, 686 k-points, spin-polarised, 5 steps): 12 to 14 s each on 4 vCPUs (AMD EPYC), summing to 51 s.", "r²SCAN relaxation, 3 runs: from 8 s (4 atoms, 4,000 k-points, 4 steps) to 13 s (8 atoms, 350 k-points, spin-polarised, 6 steps) on 16 vCPUs (AMD EPYC), summing to 30 s.", "r²SCAN single point with band energies (8 atoms, 2,000 k-points, bands at 283 k-points, spin-polarised): 28 s on 16 vCPUs (AMD EPYC).", "Together these used 30 vCPU-minutes."]}}